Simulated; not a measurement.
{"formula": "CaTiO3", "space_group": "Cmcm", "property": "effective masses", "method": {"name": "r²SCAN without spin–orbit coupling or phonons, as the bare bands' conductivity masses, averaged over each edge's carriers at 300 K", "program": "The DFT code and BoltzTraP2 26.3.1", "known_error": "In our tests against HSE06 with spin–orbit coupling, r²SCAN's mean masses were 8% off for the electrons of 12 semiconductors and 13% off for the holes of nine, which were mostly too light."}, "notes": ["A carrier's mass is the harmonic mean over directions.", "The distance to the next band is the least at one k-point, among the states within 0.1 eV of the edge.", "Coordinates of k are in the reciprocal axes of the conventional cell.", "The remaining notes are on the crystal's structure and ground state.", "A real form can lie above another if it is made at high pressure or temperature. DFT can also misrank two forms, as r²SCAN puts rutile above anatase, and hcp Co above bcc.", "The gap in r²SCAN is typically 20 to 30% too narrow, by our tests."], "structure": {"cell": {"a": 7.6, "b": 7.676, "c": 7.667}, "sites": [["Ca", "4c", 0, 0.0099, 0.25], ["Ca", "4c", 0, 0.5148, 0.25], ["Ti", "8d", 0.25, 0.25, 0], ["O", "8e", 0.2054, 0, 0], ["O", "8f", 0, 0.2918, 0.0439], ["O", "8g", 0.2048, 0.7449, 0.25]], "relaxed_in": "r²SCAN", "starting_structure": "a calculated one from the Materials Project"}, "values": {"electron_mass_mₑ": 0.79, "electron_masses_by_direction_mₑ": {"along c": 0.54, "along b": 0.63, "along a": 3.0}, "electron_density_of_states_mass_mₑ": 1.7, "effective_density_of_conduction_states_at_300_K_per_cm3": 5.6e+19, "conduction_bottom_at": "Γ", "distance_to_the_next_conduction_band_eV": 0.0, "hole_mass_mₑ": 1.8, "hole_masses_by_direction_mₑ": {"along c": 1.2, "along b": 1.4, "along a": 12}, "hole_density_of_states_mass_mₑ": 3.3, "effective_density_of_valence_states_at_300_K_per_cm3": 1.5e+20, "valence_top_at": "near k = (0.25, 0, 0)", "distance_to_the_next_valence_band_eV": 0.14}, "ground_state": {"method": "r²SCAN", "program": "dft", "energy_above_hull_meV_per_atom": 12, "magnetic_order": "none"}, "notes_on_the_results": {"notes": ["The remaining notes are on the crystal's structure and ground state.", "The crystal lies 12 meV per atom above another structure of this formula, a measured one (COD 1567488) in space group Pnma."]}, "run_times": {"this_property": ["r²SCAN single point with band energies, 5 runs (20 atoms, 36 k-points): from 5 s (bands at 55 k-points) to 19 s (bands at 320 k-points) on 16 vCPUs (AMD EPYC), summing to 72 s.", "r²SCAN single point with band energies, 2 runs (20 atoms, 36 k-points): 6 s (bands at 1 k-point) and 26 s (bands at 40 k-points) on 4 vCPUs.", "BoltzTraP2, band interpolation and Boltzmann transport (20 atoms, 12 bands, 593 irreducible k-points): 28 s on 4 vCPUs (AMD EPYC).", "Together these used 23 vCPU-minutes."]}}